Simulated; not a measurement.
{"defect": "interstitial F", "place": "3.5 Å inside the electrode from interface 2", "stack": "amorphous SiO₂ between Ru(0001) electrodes with 1.1 more O per nm²", "series": ["Interstitial F, in a stack of amorphous SiO₂ between Ru(0001) electrodes with 1.1 more O per nm², by its depth", "Interstitial F inside the electrode, for amorphous SiO₂ between electrodes, by the electrode"], "model": "The clean cell has 185 atoms and an area of 95 Å², with sides of 9.8 and 9.8 Å. It repeats the electrode and the oxide with no vacuum, so it's a shorted capacitor with two interfaces, whose outer planes of metal are 21.1 Å apart. The electrode is 5 atomic planes of hcp Ru(0001). It has r²SCAN's lattice. The oxide has 1 O atom beyond its formula for each interface. The learned potential PET-MAD melted the oxide and cooled it over 19 ps to its bulk's density, with springs that kept the electrode whole, the silica fully bonded and the layers from mixing. r²SCAN took the lowest of 2 such stacks, tried 14 local disturbances on it (none of the last round lowered it by over 0.06 eV), and relaxed its atoms and period. A later switch of two bonds lowered it by 0.7 eV, and is included. It is one model, and a real interface has many structures. A barrier comes from a straight line through the oxide's inner potentials, extended towards the metal, though in a glass they can bend. ", "method": "Plane-wave PAW DFT, with waves that fade out about a cutoff of 510 eV and end at 561, a shifted 2×2×1 k-mesh and 0.2 eV of Gaussian smearing, extrapolated to none. The meta-GGA r²SCAN relaxed all the atoms. The screened hybrid HSE06, the meta-GGA LAK and the GGA PBEsol are single points on its structures. Each functional's last run had a search for lower electronic states, and a free spin unless a note says otherwise. A hybrid gives the oxide the widest gap of these, and is the least suited to the metal. The learned potential PET-MAD tried it in 14 voids of this region, and relaxed 23 more starts around the best. r²SCAN relaxed 5 of the resulting forms. Before r²SCAN's lowest form was chosen, another learned potential relaxed 64 distortions of the best so far, and r²SCAN relaxed 3 of the new forms that it gave. The lattice is the clean stack's. Every formation energy includes r²SCAN's step to a 4×4×1 mesh, which is +0.01 eV. The oxide's band edges are its bulk's in the same functional, lined up by the potential at its inner atoms. A glass's lie in the tails of its bands. The cell is neutral, so any charge on the defect comes from the electrodes, whose Fermi level sets it. Every value is for this cell's 10.5 × 10¹³ defects per cm², with no correction to a lone defect. Inside the oxide that density favours smaller charges, lowers a positive defect's levels and raises a negative one's. No value has vibrations or temperature.", "known_errors": "Against 10 measured barriers for electrons, in stacks with stoichiometric interfaces, HSE06 was 1.34 eV off on average (42% of their size), mostly too low. That failed our check, as it did no better between like cases than predicting no change. Against 8 measured barriers for electrons, in stacks with oxidised interfaces, HSE06 was 0.80 eV off on average (25% of their size), mostly too low. That failed our check, as it did no better between like cases than predicting no change. A defect's shift of the barrier had the measured sign in 9 of 9 cases in HSE06, as a median over sites, though 7 of those medians were under 0.1 eV. No formation energy or size of a shift was checked. Where this model's barriers differ from a real gate's, a defect inside the oxide can take another charge there, and its energy differs by about its charge times that. In r²SCAN, doubling the cell's area (at one k-point) lowered the formation energies of charged defects inside the oxide by 0.07 to 0.21 eV in HfO₂ (four cases, averaging 3.5% of their mean size) and by 0.4 to 0.5 eV in SiO₂ (three, 23%). It moved two in amorphous Al₂O₃ by −0.1 and +0.7 eV, the second of which had rebuilt the small cell's glass, and two at an interface by up to 0.06 eV. A harder search, from other random starts, agreed within 0.02 eV in 22 of 23 sampled cases, and lowered one O vacancy in a glass by 1.4 eV (23%). Both used only PET-MAD. Further starts from another learned potential lowered 5 of 50 cases by over 0.1 eV, by a median of 0.4 eV (19%) and up to 4.8, and the method says whether this case had those. No search annealed, so a lower form can still be missed, above all in a glass.", "notes": ["With a free spin HSE06 makes a false magnet of this electrode (0.32 μB on its average atom), so its values here have no spin."], "conventions": "A formation energy exchanges atoms with F₂ molecules. Edges and peaks count from the Fermi level, and the near atoms' places from the defect, with z rising through the oxide from interface 1 to 2. The barrier runs from the Fermi level to the oxide's conduction edge. The bands' shift fades towards a far electrode because the two are shorted. The barrier's shift follows that of the bands back to the nearer interface, and a positive one raises the electrode's effective work function.", "formation_energy_eV": {"HSE06": 2.92, "LAK": 2.14, "r²SCAN": 2.49, "PBEsol": 2.8}, "electron_barrier_of_the_clean_interface_eV": {"HSE06": 3.33, "LAK": 2.71, "r²SCAN": 2.99, "PBEsol": 2.64}, "shift_of_that_barrier_eV": {"HSE06": -0.01, "LAK": -0.03, "r²SCAN": -0.03, "PBEsol": -0.03}, "agreement_of_the_functionals": {"formation_energy": "the same sign in all, with a spread of 0.78 eV, or 30% of its mean size", "shift_of_the_barrier": "within 0.02 eV of zero in some, with a spread of 0.02 eV"}, "relaxed_structure": {"r²SCAN": {"bonds_angstrom": {"F186": {"Ru29": 1.97, "Ru31": 2.01, "Ru42": 2.01, "Ru43": 2.01}}, "new_bonds_between_host_atoms_angstrom": {"Ru12–O183": 2.36}, "broken_bonds_angstrom": {"Ru29–Ru31": 3.37, "Ru29–Ru42": 3.37, "Ru29–Ru43": 3.38}, "largest_move_of_a_host_atom_angstrom": {"within 5 Å": 0.52, "beyond": 0.18}, "near_atoms_angstrom": {"F186": [0.0, 0.0, 0.0], "Ru29": [0.0, 0.0, -1.97], "Ru31": [-1.73, 0.5, 0.88], "Ru42": [1.3, 1.25, 0.88], "Ru43": [0.43, -1.75, 0.89], "Ru59": [0.01, 0.0, 2.92], "Ru30": [-0.71, -2.6, -1.43], "Ru26": [1.87, -1.96, -1.42], "Ru28": [0.77, 2.58, -1.46], "Ru25": [2.61, 0.67, -1.47], "Ru17": [-1.89, 1.93, -1.47], "Ru18": [-2.63, -0.62, -1.48], "Ru32": [-2.21, -2.13, 0.75], "Ru39": [2.95, -0.84, 0.75], "Ru45": [-0.73, 2.99, 0.75], "Ru48": [-2.64, -0.67, 2.95], "Ru47": [-1.87, 1.98, 2.96]}}}, "other_minima_without_the_electronic_search": {"r²SCAN": [{"eV_higher": 0.16, "bonded_to": "four Ru"}, {"eV_higher": 0.4, "bonded_to": "six Ru"}, {"eV_higher": 0.44, "bonded_to": "six Ru"}, {"eV_higher": 0.48, "bonded_to": "six Ru"}, {"eV_higher": 0.54, "bonded_to": "six Ru"}, {"eV_higher": 0.68, "bonded_to": "four Ru"}]}, "electrons": {"HSE06": {"oxide_edges_nearest_the_defect_in_the_clean_stack_eV": {"valence": -4.14, "conduction": 3.33}, "bader_charges": {"F186": -0.71, "Ru29": 0.24, "Ru31": 0.16, "Ru42": 0.16, "Ru43": 0.17}, "their_changes_from_the_clean_stack": {"Ru29": 0.2, "Ru31": 0.17, "Ru42": 0.17, "Ru43": 0.17}, "shift_of_the_oxide's_bands_eV_by_distance_from_that_interface": {"4 Å": -0.03, "7 Å": -0.01, "10 Å": -0.01, "13 Å": -0.01, "16 Å": -0.01}}, "LAK": {"oxide_edges_nearest_the_defect_in_the_clean_stack_eV": {"valence": -3.51, "conduction": 2.71}, "bader_charges": {"F186": -0.71, "Ru29": 0.24, "Ru31": 0.15, "Ru42": 0.15, "Ru43": 0.15}, "their_changes_from_the_clean_stack": {"Ru29": 0.19, "Ru31": 0.16, "Ru42": 0.16, "Ru43": 0.16}, "spin_on_the_near_atoms_muB": 0.0, "shift_of_the_oxide's_bands_eV_by_distance_from_that_interface": {"4 Å": -0.04, "7 Å": -0.03, "10 Å": -0.02, "13 Å": -0.02, "16 Å": -0.02}}, "r²SCAN": {"oxide_edges_nearest_the_defect_in_the_clean_stack_eV": {"valence": -3.38, "conduction": 2.99}, "bader_charges": {"F186": -0.7, "Ru29": 0.24, "Ru31": 0.16, "Ru42": 0.16, "Ru43": 0.16}, "their_changes_from_the_clean_stack": {"Ru29": 0.2, "Ru31": 0.17, "Ru42": 0.17, "Ru43": 0.17}, "spin_on_the_near_atoms_muB": 0.0, "shift_of_the_oxide's_bands_eV_by_distance_from_that_interface": {"4 Å": -0.04, "7 Å": -0.02, "10 Å": -0.02, "13 Å": -0.02, "16 Å": -0.02}}, "PBEsol": {"oxide_edges_nearest_the_defect_in_the_clean_stack_eV": {"valence": -2.99, "conduction": 2.64}, "bader_charges": {"F186": -0.67, "Ru29": 0.22, "Ru31": 0.16, "Ru42": 0.16, "Ru43": 0.16}, "their_changes_from_the_clean_stack": {"Ru29": 0.18, "Ru31": 0.17, "Ru42": 0.17, "Ru43": 0.17}, "spin_on_the_near_atoms_muB": 0.0, "shift_of_the_oxide's_bands_eV_by_distance_from_that_interface": {"4 Å": -0.04, "7 Å": -0.03, "10 Å": -0.02, "13 Å": -0.02, "16 Å": -0.02}}}, "run_times": ["survey of an interstitial's places with the learned potential PET-MAD (186 atoms): 79 s on 16 vCPUs (AMD EPYC).", "search of the defect's forms with the learned potential PET-MAD (186 atoms): 226 s on 16 vCPUs (AMD EPYC).", "relaxation with r²SCAN, 9 runs (185 to 186 atoms): 163 to 372 s each on 16 vCPUs (AMD EPYC, AMD EPYC 9755, Intel Xeon, Intel Xeon 6975P-C).", "single point with r²SCAN, 4 runs (185 to 186 atoms): 195 to 1,394 s each on 16 vCPUs (AMD EPYC, AMD EPYC 9755, Intel Xeon 6975P-C).", "relaxations with a learned potential, and not DFT (186 atoms): 9 s on one shared H100.", "single point with HSE06 (185 atoms): 1,002 s on one H200.", "single point with HSE06 (185 atoms): 47 s on one H100.", "single point with HSE06 (186 atoms): 2,480 s on 32 vCPUs (AMD EPYC 9755).", "single point with LAK, 2 runs (185 to 186 atoms): 747 to 3,352 s each on 16 vCPUs (AMD EPYC, AMD EPYC 9755).", "single point with PBEsol, 2 runs (185 to 186 atoms): 274 to 640 s each on 16 vCPUs (AMD EPYC, Intel Xeon 6975P-C)."]}